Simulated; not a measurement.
{"formula": "La8Sb3AsTe4", "space_group": "R-3m", "property": "Bader charges", "method": {"name": "r²SCAN+rVV10, with Bader's analysis of the density", "program": "our DFT code", "known_error": "In our tests on over 100 crystals, our DFT code's and VASP's mean charges of an element differed by 0.01 e in the median, and by about 0.3 e at most, in perchlorates, where our DFT code's match a calculation with all the electrons."}, "notes": ["A Bader charge is not an oxidation state: in a salt it's usually smaller, and in an alloy it also counts how the atoms share the space.", "Our own script averages the atoms' charges, and gives any maximum of the density on a bond between two like atoms of a non-metal or metalloid to those atoms.", "Electrons between the atoms, as in an electride, count as an atom's unless the density has a maximum there.", "The values leave out spin–orbit coupling."], "values": {"mean_charges_e": {"La": 1.56, "Sb": -1.71, "As": -1.82, "Te": -1.39}, "mean_basin_volumes_Å3": {"La": 24.5, "Sb": 43.5, "As": 37.6, "Te": 43.7}}, "structure": {"cell": {"a": 9.112, "c": 22.462}, "sites": [["La", "6c", 0, 0, 0.2473], ["La", "18h", 0.1619, 0.8381, 0.5782], ["Sb", "9d", 0.5, 0, 0.5], ["As", "3b", 0, 0, 0.5], ["Te", "3a", 0, 0, 0], ["Te", "9e", 0.5, 0, 0]], "relaxed_in": "r²SCAN+rVV10", "starting_structure": "a calculated one from the Alexandria database"}, "ground_state": {"method": "r²SCAN+rVV10", "program": "our DFT code", "energy_above_hull_meV_per_atom": 8, "magnetic_order": "none"}, "run_times": {"this_property": ["Our DFT code, r²SCAN+rVV10 single point with Bader charges (16 atoms, 432 k-points): 31 s on 16 vCPUs (AMD EPYC)."]}}